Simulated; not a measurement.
{"subject": "a clean grain boundary", "material": "Zr (hcp)", "boundary": "(10-14)[1-210] symmetric tilt boundary", "method": "Plane-wave PAW DFT in our DFT code, at 0 K, without vibrations or spin–orbit coupling. The cell is a periodic bicrystal of 44 atoms, with two equivalent boundaries about 13 Å apart. r²SCAN relaxed its atoms (to 0.01 eV/Å, from a shaken start in place of the program's test for saddles) and its third vector, with the other two held at r²SCAN's bulk lattice. The boundary's energy is the bicrystal's excess over the perfect crystal, on the same k-points in the plane. The work of separation is the energy to part one boundary into two faces in the same repeat, so it has no plastic work and no larger reconstruction. The faces are as the cut leaves them, and may keep part of the boundary. r²SCAN relaxed the faces on a coarser mesh, and their energy is on the bicrystal's. The values in PBEsol and RPBE are single points on r²SCAN's structures, scaled evenly to each method's own bulk volume. The bicrystal's mesh has 84 k-points, a Gaussian smearing of 0.15 eV is extrapolated to none, and the smooth cutoff's middle is 450 eV in r²SCAN, 450 eV in PBEsol and 450 eV in RPBE. The search for lower electronic states was on for these energies.", "search": "Potentials only proposed the structures. 1,918 trials, many with annealing, varied the grains' slide and the boundary's number of atoms, in repeats of up to 2 coincidence cells. Most ran on the learned potential NEP89, and the learned potential PET-MAD ranked the best. The first two searches, which were independent, ended on the same energy. r²SCAN relaxed 6 candidates, and this is the lowest that ended soundly, or the simplest within 0.003 J/m² plus 0.7% of it. The cut is the weakest that the potential found among 26 flat and wavy ones, with the two weakest compared in r²SCAN.", "lab_check": "This sort missed its lab check, of clean boundaries in metals. The median of three of our higher-energy boundaries stood for a polycrystal. The energies were measured hot, and ours are at 0 K. Works of separation are unchecked.", "our_tests": "These are of samples from all our crystals. Of 62 boundaries searched again, about three times as long and from other seeds, 4 fell by 3 to 5% in energy and no other by over 1%. In 30, grains 1.7 times as thick changed the energy by 1.3% on average (at most 6.5%), and the excess volume by 0.03 Å (10% of its mean). Relaxing 13 again, with no symmetry and the program's own tolerances and test for saddles, left 12 within 0.5%, while one grain of the other transformed. On six, VASP's r²SCAN was within 3% of our DFT code's in the work of separation, and in the energy within 4%, or 0.003 J/m² for a twin of 0.02.", "doubts": ["In our r²SCAN single points the ω phase lies about 15 meV an atom below hcp, so an ω-like core would be favoured.", "Some of these results are doubtful; see the notes after them."], "geometry": {"relation": "The upper grain is the lower one turned by 180° about the boundary's normal.", "disorientation_deg": 49, "lower_grain's_directions": {"x": "[1-210]", "y": "[20-2-1]"}, "r²SCAN_lattice_constants_A": [3.245, 3.245, 5.154], "in_series": ["symmetric tilt about [1-210], at 49° (the tilt angle, which is 0° on (0001))", "twins by 180° about the boundary's normal"]}, "boundary_energy_J_m2": {"r²SCAN": 0.676, "PBEsol": 0.599, "RPBE": 0.622}, "work_of_separation_J_m2": {"r²SCAN": 3.07, "PBEsol": 3.24, "RPBE": 2.64}, "agreement": "The methods agree on the sign of the boundary's energy, and span 11% of r²SCAN's value. The methods agree on the sign of the work of separation, and span 20% of r²SCAN's value.", "r²SCAN_plain_faces": {"about": "r²SCAN relaxed the perfect crystal's slab, 14 Å thick or more and in its smallest repeat, at the flat cut on this plane that the potential found weakest. Where the grains' planes differ, it's the mean of their two slabs. The work to those faces is the work of that cleaving less the boundary's energy.", "work_of_cleaving_the_perfect_crystal_J_m2": 3.73, "work_of_separation_to_those_faces_J_m2": 3.06}, "r²SCAN_form": {"about": "A bond joins atoms within 3.9 Å. An atom is disturbed if its nearest shells, of twelve or more atoms, lie, as a root mean square, over a tenth of the shortest bond from their places in either grain. A hole's radius is the distance from its middle to the nearest nucleus. Counts are for one boundary.", "excess_volume_A3_per_A2": -0.02, "repeat_in_coincidence_cells": 1, "repeat's_area_A2": 40.1, "the_boundary's_plane_is": "no mirror or glide plane", "disturbed_atoms_per_nm2": 32.4, "net_bonds_missing_per_nm2": -5.0, "bonds_cut_in_separation_per_nm2": 39.9, "shortest_distances_A": {"bicrystal": {"Zr–Zr": 2.8}, "bulk": {"Zr–Zr": 3.19}}, "roomiest_hole's_radius_A": {"bicrystal": 2.27, "bulk": 2.27}}, "r²SCAN_sites": {"about": "The 12 most disturbed of the boundary's unlike sites, and then the bulk's.", "columns": ["element", "height_over_the_boundary_A", "in_each_repeat", "bonds", "shortest_bond_A", "mean_bond_A", "voronoi_volume_A3"], "rows": [["Zr", 0.68, 1, 11, 2.84, 3.14, 22.2], ["Zr", -1.26, 1, 12, 3.02, 3.24, 23.4], ["Zr", -1.02, 1, 13, 3.04, 3.29, 24.1], ["Zr", -2.46, 1, 14, 2.98, 3.36, 23.6], ["Zr", 0.26, 1, 13, 3.12, 3.32, 24.8], ["Zr", 3.08, 1, 11, 2.8, 3.1, 21.6], ["Zr", 3.38, 1, 13, 3.15, 3.34, 25.4], ["Zr", 0.24, 1, 12, 2.98, 3.2, 23.0], ["Zr", -3.69, 1, 12, 3.04, 3.22, 23.0], ["Zr", 1.67, 1, 12, 3.05, 3.18, 22.7], ["Zr", 1.95, 1, 12, 3.15, 3.24, 24.1], ["Zr", -5.35, 1, 13, 3.08, 3.27, 23.4], ["Zr", "bulk", null, 12, 3.19, 3.22, 23.5]]}, "r²SCAN_other_forms": [{"repeat_in_coincidence_cells": 1, "boundary_energy_J_m2": 0.68, "excess_volume_A3_per_A2": -0.06}, {"repeat_in_coincidence_cells": 1, "boundary_energy_J_m2": 0.692, "excess_volume_A3_per_A2": -0.05}], "r²SCAN_structure": {"about": "The relaxed bicrystal, in Cartesian Å. One boundary lies at z = 12.87, and the other at about 0.", "cell": [[3.245, 0.0, 0.0], [0.0, 12.367, 0.0], [0.0, 0.0, 25.731]], "atoms": ["Zr 1.96 10.54 0.24", "Zr 1.71 6.03 0.26", "Zr 0.07 3.38 0.68", "Zr 0.18 0.43 1.67", "Zr 0.19 8.29 1.95", "Zr 1.74 2.72 3.08", "Zr 0.17 5.49 3.38", "Zr 1.78 10.70 3.39", "Zr 1.79 7.91 4.77", "Zr 0.17 0.78 4.87", "Zr 1.96 3.56 5.74", "Zr 0.14 10.39 6.13", "Zr 0.19 6.01 6.74", "Zr 1.73 0.64 7.51", "Zr 1.75 8.45 8.01", "Zr 0.42 3.30 8.44", "Zr 0.10 10.96 9.17", "Zr 1.78 5.86 9.59", "Zr 2.47 1.40 10.41", "Zr 0.08 8.26 10.80", "Zr 3.23 4.10 11.61", "Zr 1.55 11.20 11.84", "Zr 1.29 1.83 13.11", "Zr 1.54 6.34 13.13", "Zr 3.17 8.99 13.55", "Zr 3.07 11.94 14.54", "Zr 3.05 4.07 14.81", "Zr 1.51 9.64 15.94", "Zr 3.07 6.88 16.24", "Zr 1.47 1.67 16.26", "Zr 1.45 4.45 17.63", "Zr 3.08 11.58 17.73", "Zr 1.28 8.81 18.61", "Zr 3.11 1.97 18.99", "Zr 3.05 6.36 19.60", "Zr 1.52 11.72 20.38", "Zr 1.49 3.91 20.87", "Zr 2.82 9.07 21.31", "Zr 3.14 1.41 22.04", "Zr 1.47 6.51 22.45", "Zr 0.77 10.97 23.27", "Zr 3.16 4.11 23.67", "Zr 0.02 8.27 24.47", "Zr 1.70 1.17 24.71"]}, "notes_on_the_results": {"doubts": ["With all its atoms free, the cleaved cell's thin grains or its second boundary changed, and r²SCAN's work of separation was 2.72 J/m². So the half of it around that boundary was held, which can leave the work a few per cent high.", "On the final mesh the cleaved cell has a force of 0.4 eV/Å left, counting its held atoms.", "The grains are distorted even in their middles (an atom's neighbours lie up to 0.34 Å from their places), so the two boundaries interact. ", "Its other forms may differ from it only in their grains' thickness.", "59% of the cell's atoms fit neither grain, so this is a wide layer, perhaps of another phase, whose energy needn't be a sharp boundary's and may depend on the cell.", "In r²SCAN the cleaved cell is spin-polarised."]}, "run_times": ["search for the boundary's low forms, on the learned potential NEP89 (in LAMMPS) and the learned potential PET-MAD, 2 runs: 271 to 338 s each on 16 vCPUs (AMD EPYC, Intel Xeon).", "r²SCAN relaxation of the bulk, in our DFT code (2 atoms): 30 s on 16 vCPUs (AMD EPYC).", "r²SCAN relaxation of one form of the boundary, with single points of it and of the perfect crystal, in our DFT code, 6 runs (44 to 50 atoms): 302 to 669 s each on 16 vCPUs (AMD EPYC, AMD EPYC 9755, Intel Xeon).", "r²SCAN single points of the bicrystal and the perfect crystal, in our DFT code (44 atoms): 525 s on 16 vCPUs (AMD EPYC).", "search for the weakest cut, on the learned potential PET-MAD, 2 runs (44 atoms): 36 to 49 s each on 16 vCPUs (AMD EPYC, Intel Xeon).", "r²SCAN relaxation and single point of the cleaved cell, in our DFT code, 4 runs (44 atoms): 5,743 to 13,549 s each on 16 vCPUs (Intel Xeon, Intel Xeon 6975P-C).", "PBEsol relaxation of the bulk, in our DFT code (2 atoms): 18 s on 16 vCPUs (AMD EPYC).", "PBEsol single points of the bicrystal and the perfect crystal, in our DFT code (44 atoms): 20 s on one H100.", "PBEsol single point of the cleaved cell, in our DFT code (44 atoms): 20 s on one H100.", "RPBE relaxation of the bulk, in our DFT code (2 atoms): 19 s on 16 vCPUs (AMD EPYC).", "RPBE single points of the bicrystal and the perfect crystal, in our DFT code (44 atoms): 21 s on one H100.", "RPBE single point of the cleaved cell, in our DFT code (44 atoms): 38 s on one H100.", "r²SCAN single points of the bicrystal and the perfect crystal, in our DFT code, 2 runs (46 to 50 atoms): 37 to 38 s each on one H100.", "search for the perfect crystal's weakest flat cut, on the learned potential PET-MAD (24 atoms): 20 s on 8 vCPUs (AMD EPYC).", "r²SCAN relaxation and single point of the cleaved cell, in our DFT code (24 atoms): 101 s on one H100."]}